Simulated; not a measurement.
{"formula": "La2NiZnC", "space_group": "P4/mmm", "property": "Bader charges", "method": {"name": "r²SCAN, with Bader's analysis of the density", "program": "our DFT code", "known_error": "In our tests on over 100 crystals, our DFT code's and VASP's mean charges of an element differed by 0.01 e in the median, and by about 0.3 e at most, in perchlorates, where our DFT code's match a calculation with all the electrons."}, "notes": ["A Bader charge is not an oxidation state: in a salt it's usually smaller, and in an alloy it also counts how the atoms share the space.", "Our own script averages the atoms' charges, and gives any maximum of the density on a bond between two like atoms of a non-metal or metalloid to those atoms.", "Electrons between the atoms, as in an electride, count as an atom's unless the density has a maximum there."], "structure": {"cell": {"a": 5.396, "c": 3.631}, "sites": [["La", "2e", 0, 0.5, 0.5], ["Ni", "1a", 0, 0, 0], ["Zn", "1c", 0.5, 0.5, 0], ["C", "1b", 0, 0, 0.5]], "relaxed_in": "r²SCAN", "starting_structure": "a calculated one from the Alexandria database"}, "values": {"mean_charges_e": {"La": 1.36, "Ni": -0.23, "Zn": -1.05, "C": -1.44}, "mean_basin_volumes_Å3": {"La": 23.6, "Ni": 17.8, "Zn": 27.2, "C": 13.6}}, "ground_state": {"method": "r²SCAN", "program": "our DFT code", "energy_above_hull_meV_per_atom": 54, "magnetic_order": "none"}, "run_times": {"this_property": ["Our DFT code, r²SCAN single point with Bader charges (5 atoms, 882 k-points): 17 s on 4 vCPUs (AMD EPYC)."]}}